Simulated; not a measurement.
{"material": "amorphous Sn₁₁Te₈₉", "nominal_atomic_percent": {"Sn": 11.0, "Te": 89.0}, "how_its_cells_were_made": "A learned potential (a NEP) cooled 6 melts of about 100 atoms (starting temperature 1200 K) at 0.7 K/ps, under 0.3 GPa, and another, PET-MAD, annealed them. VASP, in r²SCAN+rVV10 without spin, then relaxed each glass's atoms and volume at 0 K. The melts were cooled under a load, which was chosen to bring six trial glasses near their measured densities. So fast a quench leaves more disorder than a real glass has, and the composition may really crystallise or unmix.", "cell": "Number 6 of 6. One cell's values scatter about the glass's.", "atoms_in_the_cell": {"Sn": 11, "Te": 89}, "structure": {"method": "A learned potential's quench, last relaxed in r²SCAN+rVV10 by our DFT code.", "cubic_cell_side_angstrom": 15.258, "positions_angstrom": {"Sn": [[4.16, 1.5, 4.23], [2.38, 11.6, 13.71], [9.09, 11.16, 9.0], [0.07, 14.12, 15.0], [7.14, 7.97, 11.19], [11.47, 2.33, 9.51], [10.35, 4.81, 6.1], [6.58, 12.29, 0.07], [12.0, 1.45, 4.0], [14.47, 3.86, 6.57], [13.58, 11.07, 6.74]], "Te": [[10.09, 13.55, 6.17], [13.8, 14.69, 4.84], [11.43, 7.53, 5.48], [14.81, 11.34, 14.44], [10.57, 13.75, 9.01], [12.22, 8.33, 14.13], [12.88, 4.15, 4.07], [13.54, 1.15, 7.31], [12.43, 3.66, 13.84], [6.87, 14.27, 6.99], [7.86, 2.11, 4.3], [6.64, 14.52, 2.04], [7.47, 12.89, 11.11], [11.0, 5.78, 12.8], [0.85, 0.99, 8.75], [5.13, 10.16, 12.41], [3.13, 13.85, 11.66], [11.46, 11.31, 2.4], [10.04, 1.83, 6.13], [7.59, 15.19, 9.45], [9.44, 1.4, 12.63], [5.64, 0.15, 13.44], [13.92, 12.9, 2.45], [0.55, 8.24, 0.82], [13.41, 13.11, 8.91], [1.53, 2.38, 4.63], [13.75, 2.68, 11.48], [1.48, 0.57, 13.08], [3.85, 11.22, 6.35], [1.7, 14.0, 2.01], [13.27, 8.95, 8.75], [9.23, 13.69, 14.64], [14.06, 9.1, 4.53], [5.32, 2.82, 6.42], [13.03, 7.81, 1.44], [6.28, 10.15, 7.51], [5.3, 4.7, 10.32], [6.78, 5.84, 13.11], [12.86, 0.22, 14.74], [0.68, 1.69, 1.95], [10.92, 11.57, 14.74], [1.1, 4.29, 14.47], [3.83, 5.11, 14.59], [3.53, 1.21, 14.95], [2.98, 4.33, 11.78], [4.82, 11.85, 10.04], [8.3, 6.96, 15.19], [3.61, 11.13, 1.04], [10.1, 7.48, 3.08], [4.04, 14.15, 7.72], [7.5, 8.65, 5.46], [0.97, 12.6, 5.87], [1.16, 13.29, 8.65], [8.61, 4.82, 3.44], [2.75, 3.65, 7.27], [7.78, 10.73, 2.3], [10.07, 3.87, 1.07], [7.49, 2.01, 14.51], [9.45, 7.43, 9.43], [1.25, 6.37, 9.66], [15.22, 6.72, 13.52], [0.28, 7.33, 7.12], [10.34, 1.18, 1.74], [12.97, 15.08, 12.01], [6.53, 8.13, 1.82], [2.95, 8.94, 4.18], [2.34, 10.41, 8.71], [8.6, 9.95, 12.72], [1.51, 6.76, 3.07], [4.33, 8.57, 0.07], [4.75, 13.97, 3.98], [9.43, 13.23, 2.98], [9.4, 3.78, 11.15], [14.78, 4.32, 1.69], [2.75, 6.32, 6.09], [3.75, 0.85, 9.77], [12.27, 4.9, 8.29], [3.93, 4.97, 2.32], [6.55, 6.11, 5.85], [0.03, 9.52, 10.67], [10.63, 10.81, 6.23], [0.76, 10.78, 3.39], [8.1, 5.08, 7.98], [5.59, 2.61, 2.05], [2.57, 8.9, 12.64], [5.08, 7.29, 9.32], [14.15, 12.03, 11.61], [10.82, 9.63, 10.94], [14.16, 5.74, 10.93]]}}, "density": {"method": "The volume that VASP's r²SCAN+rVV10 gave after the learned potential's quench.", "known_error": "It was about 4% under the measured density in 32 chalcogenide glasses and films.", "g_per_cm3": 5.92}, "thermal_conductivity": {"method": "Calculated by the harmonic theory of Allen and Feldman, in r²SCAN+rVV10 without spin, by our plane-wave PAW DFT code. That relaxed the cell's atoms again at its volume, to 0.003 eV/Å, and found its force constants by perturbation theory, at 300 eV and Γ. They were interpolated to 4×4×4 wavevectors. The long-ranged forces of the Born charges are left out in this cell, where the filled and empty levels at that k-point, which may be a defect's, lie within 0.5 eV, and the levels there are smeared by 0.05 eV. A mode's diffusivity sums its couplings to the others by the heat flux, and we gave that sum's delta function a Gaussian's standard deviation of 0.26 meV, which is four spacings of the lower half of the modes. The modes have Bose–Einstein statistics, and the structure is frozen at every temperature. Anharmonicity, the long free paths of sound waves, any electrons' heat and a film's interfaces are left out.", "known_error": "It usually reads low, and it failed its check on changes. For about 35 chalcogenide glasses and films at room temperature, it gave a median of about 0.75 of the measured value, and 0.6 to 1.15 for eight in ten. Most bulk selenides read about 0.7, as did Ge₂Sb₂Te₅, the best-measured film, while one laboratory's films and two Te-rich glasses mostly read high. It followed the changes among bulk Ge–Ga–Se glasses, but among like tellurides it did worse than assuming none. Other temperatures are unchecked, and many such glasses soften or crystallise below 600 K.", "at_300_k_w_per_m_k": 0.157, "along_x_y_and_z_at_300_k_w_per_m_k": [0.171, 0.14, 0.161], "by_temperature_w_per_m_k": {"100 K": 0.148, "150 K": 0.153, "200 K": 0.155, "250 K": 0.156, "300 K": 0.157, "400 K": 0.158, "500 K": 0.158, "600 K": 0.158}}, "run_times": ["r²SCAN+rVV10 relaxation, perturbation theory and Allen–Feldman sums in our DFT code (100 atoms): 3,604 s on 16 vCPUs (AMD EPYC)."]}